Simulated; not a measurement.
{"formula": "V4O3F9", "space_group": "C2", "property": "effective masses", "method": {"name": "r²SCAN+U without spin–orbit coupling or phonons, as the bare bands' conductivity masses, averaged over each edge's carriers at 300 K", "program": "The DFT code and BoltzTraP2 26.3.1"}, "notes": ["A carrier's mass is the harmonic mean over directions.", "The distance to the next band is the least at one k-point, among the states within 0.1 eV of the edge.", "The moments are held in their order, which a real crystal may have lost at 300 K. Another order, even of nearly the same energy, can halve or double a heavy mass.", "Values are capped at 50 mₑ. A heavier mass is only rough, and the interpolation's noise can make it far too light.", "These masses can depend strongly on the U, and with the same U two codes differed by a quarter in one of our tests. Real carriers in such a crystal may hop as small polarons, which are left out.", "The remaining notes are on the crystal's structure and ground state.", "In our tests on five chlorides and bromides, the gap in r²SCAN with a U was up to 1.5 eV too narrow. We have tested no fluoride, whose gap may be several eV too narrow.", "r²SCAN+U can choose the wrong magnetic order, or give one to a crystal that really has none.", "A U can give moments to a compound with one d electron that really has none, as it does the metal SrVO₃, and VO₂, whose ions really pair."], "caution": "Some of these results are doubtful; see the notes after them.", "structure": {"cell": {"a": 9.252, "b": 5.111, "c": 8.854, "beta": 108.22}, "sites": [["V", "4c", 0.1126, 0, 0.879], ["V", "4c", 0.1191, 0.4568, 0.3708], ["O", "2a", 0, 0.0741, 0], ["O", "4c", 0.0108, 0.2037, 0.2959], ["F", "2b", 0, 0.5856, 0.5], ["F", "4c", 0.0035, 0.6882, 0.201], ["F", "4c", 0.2388, 0.8999, 0.7473], ["F", "4c", 0.2434, 0.7855, 0.4485], ["F", "4c", 0.2465, 0.2929, 0.9499]], "relaxed_in": "r²SCAN+U (U = 1 eV on V)", "starting_structure": "a calculated one from the Materials Project"}, "values": {"electron_mass_mₑ": 25, "electron_masses_by_direction_mₑ": {"at 3° from a": 14, "along b": 28, "at 3° from the normal to the ab plane": "over 50"}, "electron_density_of_states_mass_mₑ": 9.9, "effective_density_of_conduction_states_at_300_K_per_cm3": 7.8e+20, "distance_to_the_next_conduction_band_of_its_spin_eV": 0.45, "hole_mass_mₑ": 34, "hole_masses_by_direction_mₑ": {"at 20° from the normal to the ab plane": 27, "along b": 30, "at 20° from a": "over 50"}, "hole_density_of_states_mass_mₑ": 15, "effective_density_of_valence_states_at_300_K_per_cm3": 1.5e+21, "distance_to_the_next_valence_band_of_its_spin_eV": 0.17}, "ground_state": {"method": "r²SCAN+U", "program": "dft", "energy_above_hull_meV_per_atom": 5, "magnetic_order": "antiferromagnetic"}, "notes_on_the_results": {"notes": ["Electrons: 14.0 mₑ at 3° from a, 27.7 along b and 79 at 3° from the normal to the ab plane, with a harmonic mean of 25.0. Their density-of-states mass, with all bands and valleys, is 9.85 mₑ. At the edge's own wavevector, the next band of its spin lies 0.54 eV higher. Among the states within 0.1 eV of the edge, that vertical distance falls to about 0.45 eV.", "Holes: 26.8 mₑ at 20° from the normal to the ab plane, 29.7 along b and 58 at 20° from a, with a harmonic mean of 34.0. Their density-of-states mass, with all bands and valleys, is 15.5 mₑ. At the edge's own wavevector, the next band of its spin lies 0.26 eV lower. Among the states within 0.1 eV of the edge, that vertical distance falls to about 0.17 eV.", "The gap of these bands, 0.92 eV, is well under HSE06's, 2.00, but HSE06 can overstate the gaps of such compounds, so either may be the nearer.", "The magnetic cell is twice as large as the crystal's primitive cell. That folds the bands, so the next band can be the same one, brought from another wavevector."], "on_the_method": {"known_error": "We have no test on magnets or on bands as narrow as its electrons' and holes', whose masses depend strongly on the functional and the U, and whose real carriers often hop as small polarons."}}, "run_times": {"this_property": ["r²SCAN+U single point with band energies, 5 runs (32 atoms, 108 k-points, spin-polarised): from 20 s (bands at 1 k-point) to 3.8 min (bands at 320 k-points) on 16 vCPUs (AMD EPYC), summing to 10 min.", "BoltzTraP2, band interpolation and Boltzmann transport (32 atoms, 12 bands, 105 irreducible k-points): 6 s on 4 vCPUs (AMD EPYC).", "Together these used 2.7 vCPU-hours."]}}